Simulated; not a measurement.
{"formula": "Ca2GeSiN4", "space_group": "I-4", "property": "electronic permittivity and Born charges", "method": {"name": "HSE06 perturbation theory, with the ions held, on the structure from r²SCAN", "program": "dft", "known_error": "In our tests of HSE06 on 19 crystals without moments, the electronic permittivity was typically 2% from the measured one, and at worst 35% too low."}, "notes": ["The indices and the reflectance, at normal incidence, hold well below the gap and above the vibrations, and the polarisability is by Clausius and Mossotti's relation. A single permittivity is a mean over directions, and the single index and the reflectance follow from the mean electronic permittivity. The principal indices are listed lowest first, and the birefringence is their spread.", "Tensors have x along a and y in the plane of a and b, and a Born tensor is that of the atom at its site's listed position, with a row for each direction of the field. An element's sites are numbered in the structure's order.", "The structure's stability wasn't tested in HSE06.", "The remaining notes are on the crystal's structure and ground state.", "The gap in r²SCAN is typically 20 to 30% too narrow, by our tests."], "caution": "The crystal's structure or ground state is in some doubt; see the notes after the results.", "values": {"electronic_permittivity": 4.68, "refractive_index": 2.16, "principal_refractive_indices": [2.135, 2.179, 2.179], "birefringence": 0.044, "reflectance_below_the_gap": 0.135, "electronic_polarisability_Å3_per_formula_unit": 13.2, "electronic_permittivity_tensor": [[4.75, 0, 0], [0, 4.75, 0], [0, 0, 4.56]], "born_charges_e": [{"site": "Ca1", "mean": 2.34, "tensor": [[2.37, -0.08, 0], [0.08, 2.37, 0], [0, 0, 2.29]]}, {"site": "Ca2", "mean": 2.38, "tensor": [[2.39, 0.03, 0], [-0.03, 2.39, 0], [0, 0, 2.35]]}, {"site": "Ge", "mean": 3.11, "tensor": [[3.27, -0.19, 0], [0.19, 3.27, 0], [0, 0, 2.79]]}, {"site": "Si", "mean": 3.12, "tensor": [[3.36, 0.54, 0], [-0.54, 3.36, 0], [0, 0, 2.64]]}, {"site": "N", "mean": -2.74, "tensor": [[-2.56, 0.02, 0.1], [0.17, -3.13, -0.39], [0.15, -0.64, -2.52]]}]}, "structure": {"cell": {"a": 5.327, "c": 7.068}, "sites": [["Ca", "2a", 0, 0, 0], ["Ca", "2c", 0, 0.5, 0.25], ["Ge", "2b", 0, 0, 0.5], ["Si", "2d", 0, 0.5, 0.75], ["N", "8g", 0.1591, 0.2599, 0.6295]], "relaxed_in": "r²SCAN", "starting_structure": "a calculated one from the Open Quantum Materials Database"}, "ground_state": {"method": "r²SCAN", "program": "dft", "energy_above_hull_meV_per_atom": 16, "magnetic_order": "none"}, "notes_on_the_results": {"notes": ["The remaining notes are on the crystal's structure and ground state.", "The crystal lies 16 meV per atom above another structure of this formula, one from our own calculations in space group Pc."]}, "run_times": {"this_property": ["HSE06 single point (8 atoms, 3×3×3 k-mesh): 5 s on 16 vCPUs (AMD EPYC).", "HSE06 DFPT permittivity and Born charges with their ground state (8 atoms, 3×3×3 k-mesh, further k-points of its own for the field's response): 18 s on 16 vCPUs (AMD EPYC).", "Together these used 6.1 vCPU-minutes."]}}